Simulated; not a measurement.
{"formula": "Hf5ZrIn6", "space_group": "Cmmm", "property": "relaxed structure and formation energy", "method": {"name": "r²SCAN", "program": "dft", "known_error": "On alloys and other crystals with few anions or none in our tests, it missed measured formation enthalpies by 0.05 eV per atom and volumes by 1.5% on average. Its competing phases and elements may have used any of our builds. Put on one zero, their energies agreed within 0.13 meV per atom in nine of ten, but about one magnetic run in fifty ended in another state."}, "notes": ["A learned potential took the relaxation's first steps, and DFT finished it. No distortion of lower symmetry was looked for, except any that an order of spins or orbitals brings, so the crystal may be unstable against one.", "The values with spin–orbit coupling rest on a further run, with no atom moved. All the others leave it out.", "The hull is built from a list of measured and predicted phases of these elements, in the same method. Most of those were relaxed by a learned potential and then loosely by DFT, which in a few left the potential's cell as it was.", "In our tests the cohesive energies of 22 transition metals missed by 0.4 eV per atom on average, and a compound carries its elements' errors in proportion.", "The states at the Fermi level are averaged over about 0.1 eV.", "A label such as Hf1 counts that element's sites, in the structure's order.", "The formation energy is relative to hcp Hf, ω-Zr (lower in r²SCAN than its usual form) and tetragonal In.", "Our list of phases has no other structure of this formula, so none was compared."], "values": {"formation_energy_eV_per_atom": -0.288, "energy_above_hull_meV_per_atom": 0, "cohesive_energy_eV_per_atom": 4.61, "band_gap_eV": 0.0, "states_at_fermi_level_per_eV_per_atom": 0.55, "unenhanced_sommerfeld_coefficient_mJ_per_K2_per_mol_of_atoms": 1.31, "density_g_per_cm3": 10.8, "volume_Å3_per_atom": 21.44, "magnetic_order": "none", "formation_energy_with_spin_orbit_eV_per_atom": -0.29, "band_gap_with_spin_orbit_eV": 0.0, "states_at_fermi_level_with_spin_orbit_per_eV_per_atom": 0.56, "dimensions_of_bonding": 3, "is_polar": false, "nearest_neighbours_Å": {"Hf–Hf": 3.09, "In–In": 3.1, "Hf–Zr": 3.12}, "neighbours": {"Hf1": "4 Hf at 3.11 Å and 8 In at 3.12 Å [cuboctahedron]", "Hf2": "4 Hf at 3.11 Å and 8 In at 3.12 Å [cuboctahedron]", "Hf3": "2 Hf at 3.09 Å, 8 In (2 at 3.12, 4 at 3.13 and 2 at 3.14 Å) and 2 Zr at 3.12 Å [cuboctahedron]", "Zr": "4 Hf at 3.12 Å and 8 In at 3.13 Å [cuboctahedron]", "In1": "4 In at 3.11 Å, 6 Hf (4 at 3.12 and 2 at 3.14 Å) and 2 Zr at 3.13 Å [cuboctahedron]", "In2": "4 In (2 at 3.10 and 2 at 3.11 Å), 7 Hf (5 at 3.12 and 2 at 3.13 Å) and 1 Zr at 3.13 Å [cuboctahedron]"}, "lowest_mixture_of_other_formulas": [{"formula": "HfIn", "space_group": "P4/mmm", "share_of_atoms": 0.833, "formation_energy_eV_per_atom": -0.257, "structure_is_by_analogy": true}, {"formula": "ZrIn", "space_group": "P4/mmm", "share_of_atoms": 0.167, "formation_energy_eV_per_atom": -0.434, "structure_is_from": "the Materials Project"}], "energy_above_that_mixture_meV_per_atom": -1}, "structure": {"cell": {"a": 4.394, "b": 13.188, "c": 8.88}, "sites": [["Hf", "2a", 0, 0, 0], ["Hf", "4i", 0, 0.3333, 0], ["Hf", "4j", 0, 0.3321, 0.5], ["Zr", "2d", 0, 0, 0.5], ["In", "4l", 0, 0.5, 0.2493], ["In", "8n", 0, 0.1669, 0.2492]], "relaxed_in": "r²SCAN", "before_relaxation": {"source": "a calculated one from the Alexandria database", "space_group": "Cmmm", "cell": {"a": 4.417, "b": 13.266, "c": 8.9}, "sites": [["Hf", "2a", 0, 0, 0], ["Hf", "4i", 0, 0.3333, 0], ["Hf", "4j", 0, 0.3321, 0.5], ["Zr", "2d", 0, 0, 0.5], ["In", "4l", 0, 0.5, 0.2494], ["In", "8n", 0, 0.1668, 0.2493]]}}, "notes_on_the_results": {"notes": ["The relaxed crystal is itself among the listed phases, one from Alexandria.", "No lower state came from starting with parallel or opposed spins."]}, "run_times": {"relaxation_and_ground_state": ["The learned potential PET-MAD, first guess at the structure, which DFT may not use (12 atoms): 10 s on 4 vCPUs (AMD EPYC).", "r²SCAN single point, 9 runs (12 atoms): from 13 s (48 k-points, spin-polarised) to 36 s (120 k-points, spin-polarised, light settings) on 4 vCPUs (AMD EPYC), summing to 3.8 min.", "r²SCAN single point, 2 runs: 8 s (12 atoms, 400 k-points) and 12 s (24 atoms, 60 k-points, spin-polarised, light settings) on 16 vCPUs (AMD EPYC).", "r²SCAN relaxation, 2 runs (12 atoms): 13 s (400 k-points, 4 steps) and 15 s (144 k-points, 5 steps) on 16 vCPUs.", "r²SCAN single point with band energies (12 atoms, 162 k-points, bands at 166 k-points): 29 s on 16 vCPUs (Intel Xeon).", "r²SCAN single point with density of states (12 atoms, 96 k-points, 768-point k-mesh for the density of states): 18 s on 16 vCPUs (Intel Xeon).", "r²SCAN+SOC single point with density of states (12 atoms, 96 k-points, 768-point k-mesh for the density of states): 68 s on 16 vCPUs (Intel Xeon).", "Together these used 59 vCPU-minutes."]}}